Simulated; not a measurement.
{"formula": "SrAl12O19", "space_group": "P6_3/mmc", "property": "Seebeck coefficient against doping and temperature", "of": {"carriers": "electrons"}, "method": {"name": "Boltzmann equation at a constant relaxation time, on r²SCAN's bands with spin–orbit coupling", "program": "The DFT code and BoltzTraP2 26.3.1", "known_error": "In our only tests with gaps over 1 eV in r²SCAN, on three oxides and TiCoSb, whose gaps reach 2.2 eV, it fell short of all 14 measured coefficients, typically by a third. Our checks add no k-points between the lines that a note describes, so a value can occasionally be off by several times what they show, above all where many bands cross near an edge, as in a supercell."}, "notes": ["Each mass is that of one parabolic band with as many electrons and the same conductivity or Seebeck coefficient.", "The values without an axis are for grains of all orientations side by side.", "While one sign of carrier conducts, the coefficient depends on how the relaxation time changes with energy, and not on its length. The second set of values has scattering in proportion to the density of states, which in doped crystals missed measurements by more, nearly always falling short, and sometimes had the wrong sign.", "The highest power factor is sought among the dopings of 10¹⁷ to 10²¹ per cm³ that give the coefficient the carriers' own sign, and leave the Fermi level within 0.5 eV of the gap.", "Doping only moves the Fermi level in the static crystal's bands, which is crude at 10²¹ per cm³. Phonon drag and polarons are left out, and whether the crystal can be so doped or so heated isn't calculated.", "The remaining notes are on the crystal's structure and ground state.", "The gap in r²SCAN is typically 20 to 30% too narrow, by our tests."], "structure": {"cell": {"a": 5.572, "c": 21.923}, "sites": [["Sr", "2c", "1/3", "2/3", 0.25], ["Al", "2a", 0, 0, 0], ["Al", "2b", 0, 0, 0.25], ["Al", "4f", "1/3", "2/3", 0.5284], ["Al", "4f", "1/3", "2/3", 0.6906], ["Al", "12k", 0.1682, 0.3364, 0.1088], ["O", "4e", 0, 0, 0.1495], ["O", "4f", "1/3", "2/3", 0.0543], ["O", "6h", 0.8184, 0.6368, 0.25], ["O", "12k", 0.1548, 0.3096, 0.552], ["O", "12k", 0.4976, 0.9952, 0.1482]], "relaxed_in": "r²SCAN", "starting_structure": "a calculated one from the Materials Project"}, "values": {"net_doping_per_cm3": [1e+18, 1e+19, 1e+20, 1e+21], "seebeck_coefficient_microvolt_per_K": {"300 K": [-391, -202, -64, null], "600 K": [-482, -287, -116, null], "900 K": [-535, -338, -156, null]}, "seebeck_coefficient_with_scattering_by_density_of_states_microvolt_per_K": {"300 K": [-344, -159, -36, null], "600 K": [-431, -237, -73, null], "900 K": [-482, -286, -109, null]}, "seebeck_coefficient_by_axis_microvolt_per_K": {"a": {"300 K": [-392, -203, -67, null], "600 K": [-487, -292, -124, null], "900 K": [-544, -347, -166, null]}, "c": {"300 K": [-388, -198, null, null], "600 K": [null, null, null, null], "900 K": [null, null, null, null]}}, "conductivity_over_relaxation_time_1e18_per_ohm_m_s": {"300 K": [0.061, 0.61, 5.7, null], "600 K": [0.058, 0.58, 5.4, null], "900 K": [0.055, 0.55, 5.1, null]}, "conductivity_over_relaxation_time_by_axis_1e18_per_ohm_m_s": {"a": {"300 K": [0.067, 0.67, 6.4, null], "600 K": [0.065, 0.65, 6.3, null], "900 K": [0.063, 0.63, 6.2, null]}, "c": {"300 K": [0.05, 0.49, null, null], "600 K": [null, null, null, null], "900 K": [null, null, null, null]}}, "fermi_level_above_the_conduction_band_bottom_eV": {"300 K": [-0.05, 0.02, 0.16, null], "600 K": [-0.16, -0.03, 0.15, null], "900 K": [-0.29, -0.11, 0.12, null]}, "conductivity_mass_in_electron_masses": {"300 K": [0.46, 0.46, 0.5, null], "600 K": [0.48, 0.49, 0.52, null], "900 K": [0.51, 0.52, 0.55, null]}, "seebeck_mass_in_electron_masses": {"300 K": [0.45, 0.45, 0.47, null], "600 K": [0.46, 0.46, 0.47, null], "900 K": [0.46, 0.46, 0.46, null]}, "highest_power_factor_over_relaxation_time_1e10_W_per_m_K2_s": {"300 K": 2.8, "600 K": 7.5, "900 K": 12}, "doping_at_that_power_factor_per_cm3": {"300 K": 3e+19, "600 K": 7e+19, "900 K": 1e+20}, "seebeck_coefficient_at_that_power_factor_microvolt_per_K": {"300 K": -128, "600 K": -141, "900 K": -150}, "gap_of_these_bands_eV": 5.56}, "ground_state": {"method": "r²SCAN", "program": "dft", "energy_above_hull_meV_per_atom": 0, "magnetic_order": "none"}, "notes_on_the_results": {"notes": ["The bands have a gap of 5.56 eV, against a gap of 5.56 eV without spin–orbit coupling.", "The sums count the calculated bands' states within 1.2 eV of the band edges, with BoltzTraP2's limit on the Fermi function's argument (fd._FD_XMAX) set to 60. For the second set, our script finds the mean squared velocity at each energy in bins of 0.005 meV, on up to eight randomly shifted k-meshes.", "BoltzTraP2 interpolated the bands from 117 k-points that symmetry leaves distinct, and misses further points near the edges by about 1 meV. The crystal's lattice planes lie up to 21.9 Å apart, so each k-point near a band edge was put on a line of 16 across the zone, at right angles to those planes. As a check, the sums were repeated with lines of half as many, and with a Fourier series that is smoother from one line to the next, each time with other random shifts. That changes the given tables of Seebeck coefficients and conductivities by 4% or less, with a coefficient's size taken as at least 86 μV/K and at most 500. Any that it changes by over 5%, or doesn't give, is null, as is an axis's coefficient wherever its conductivity is. So is any mass or power factor that rests on one, or itself changes by over 10%, or whose best doping isn't settled.", "A Seebeck coefficient is also null where the Fermi level would lie over 0.5 eV beyond the gap, which wasn't calculated."]}, "run_times": {"this_property": ["r²SCAN+SOC single point with band energies, 4 runs (64 atoms, 32 k-points): from 42 s (bands at 10 k-points) to 2.3 min (bands at 93 k-points) on 16 vCPUs, summing to 5.1 min.", "BoltzTraP2, band interpolation and Boltzmann transport, 3 runs (64 atoms, 20 bands): from 28 s (65 irreducible k-points) to 60 s (117 irreducible k-points) on 4 vCPUs (AMD EPYC), summing to 2.1 min.", "Together these used 90 vCPU-minutes."]}}